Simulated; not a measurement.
{"property": "formation energy and charge levels of a defect in a 2D semiconductor or insulator", "host": "monolayer GeS (puckered)", "formula": "GeS", "defect": "an adatom of S", "symbol": "S_ad", "series": ["Adatoms on monolayer GeS, with what is put in changing", "Monolayers with S as an adatom, with the host changing"], "method": "Plane-wave PAW DFT in our DFT code, on a free-standing monolayer that repeats only in its plane, with no symmetry and no vibrations. r²SCAN+rVV10 made 104 rough relaxations in a cell of 48 sites at one k-point, from different sites, remade bonds, random moves and net spins, and from the lowest neutral shapes among 120 relaxations in the learned potential PET-MAD and in another. r²SCAN+rVV10 relaxed the lowest few at each charge in the main cell of 100 sites at Γ, and HSE06, which has no dispersion here, relaxed the lowest few of those, and each charge's shape at the next. r²SCAN+rVV10 also tried HSE06's lowest. rev-vdW-DF2 relaxed only r²SCAN+rVV10's lowest, or failing that HSE06's. Each of these three functionals has its own lattice, which is held. Forces were brought under 0.025 eV/Å. The charges from −2 to +2 were tried. The screened hybrid is a single point on HSE06's structure. It is r²SCAN with a share of exact exchange that follows the sheet's calculated screening, from 12% at short range to 100% at long range. Spin–orbit coupling is only in the values that name it, which are single points with any moment along the normal. Each listed charge's lowest state in the main cell was tested by our DFT code's search for lower electronic states. A charged cell is corrected to a lone defect by our own form of the dielectric-slab correction (after Komsa and others, Phys. Rev. X 4, 031044), with r²SCAN+rVV10's static polarisabilities and the far atoms' potentials.", "lab_check_and_known_error": "This kind missed its lab check for levels, sites and ionisation energies, and passed it for the type of doping. The levels were measured by tunnelling in Mo and W dichalcogenides on substrates, while these sheets are free, and are themselves uncertain by 0.1 to 0.35 eV. With spin–orbit shifts added, HSE06's one-electron levels missed 21 measured depths by 0.30 eV on average (14% of the gap, against a mark of 10%), mostly by being shallower, and ordered 87% of clearly different pairs rightly. Its charge transition levels missed 12 by 0.29 eV (15%), the screened hybrid's by 0.27 (14%), and both ordered only 55% rightly. HSE06 had the measured type of doping in 24 of 26 cases, and the site, shape or spin in 10 of 14, some of them measured on thicker crystals, and two hosts' ionisation energies missed by 3% on average. Before doubtful measurements were set aside those were 25 of 29, 10 of 15 and, for three hosts, 6%. No formation energy was checked against a measurement. In r²SCAN+rVV10, and mostly in Mo and W dichalcogenides, a cell about twice as large moved formation energies and levels by 0.02 eV on average (under 1% of the mean energy or gap), though a shallow carrier's can move by 0.2. In that functional VASP repeated 49 formation energies to 0.02 eV on average (0.7% of their mean size), and 99 levels to under 0.01 eV (0.3% of the gap). In 59 cases from across this kind, a search with three times the starts found an HSE06 state that was over 0.1 eV lower (4% of a typical gap) at 10 of 195 charges, by up to 0.85 eV, though at none in a Mo or W dichalcogenide.", "definitions": "A defect counts as named while its guests stay near their sites and no other atom leaves its own by most of a bond. Other defects of the same atoms, such as swaps, weren't searched in full. Charge transition levels are thermodynamic, between the lowest shapes and spins found at each charge, and include the weakly screened energy of charging a sheet in vacuum. Of the band gaps, only the screened hybrid's and G₀W₀'s have that energy too, so a level just beyond another method's edge (a negative depth) can be inside a free sheet's gap. The screened hybrid's depths can be a few tenths of an eV too large, as its gap is mostly wider than G₀W₀'s and lacks spin–orbit coupling. A substrate or a dielectric would narrow the gap, and make donors and acceptors shallower. A carrier spreads over the cell if its mean weight on the outer half of the atoms is over 60% of that on all. A charge that is only such a carrier isn't counted, and a method that doesn't hold a charge has no value for its levels. A defect that is positive at mid-gap acts as a donor, and one that is negative as an acceptor, while a neutral one may still be a deep trap. There two charges are given where a level lies within 0.1 eV, and a neutral defect's spread carrier counts as given up. The screening length is 2π times the in-plane polarisability. One-electron levels are Kohn–Sham eigenvalues above that method's valence band, aligned by the far atoms with no charge correction. They're among the ten bands on either side of the last filled one, less those that spread over the cell. Without spin or spin–orbit coupling each holds two electrons. HSE06's solid reservoirs have r²SCAN+rVV10's cells, which are scaled to its own minimum unless they hold layers, chains or molecules. In a limit that is rich in one of the host's elements, the monolayer sets the other's, and no further compound is considered. A method in which the monolayer is unstable against its elements has no such limits. Heights count from the bent sheet, and nearest atoms are in Å from the defect's middle, with z along the normal. Moments are Hirshfeld's. A small v is a vacancy.", "notes": ["S_ad(+2) fits the model of its charge poorly, so its correction is less sure.", "S_ad(0) is counted, in r²SCAN+rVV10 and the runs that start from it, with another shape. There: One S lies 1.74 Å beyond the sheet's outer plane of atoms, in line with a site of S on the sheet's far side along the normal, with 1 Ge at 2.05 Å. The sheet bends by 0.2 Å across the cell.", "S_ad(-2) is counted, in r²SCAN+rVV10 and the runs that start from it, with another shape. There: One Ge lies 1.18 Å outwards and 0.62 Å sideways from a site of Ge, with 2 S at 2.22 and 2.40 Å. From it, that site's other neighbours are 2 S at 3.34 and 3.84 Å. One S lies 2.46 Å beyond the sheet's outer plane of atoms, bridging two atoms, with 2 Ge at 2.22 and 2.48 Å. Of the host's atoms, these have drawn apart: Ge–S from 2.41 to 2.98 Å. The sheet bends by 0.2 Å across the cell.", "In the screened hybrid the charge +2 is stable over less than 0.15 eV, which is within the method's error.", "In HSE06 the charge +1 is stable over less than 0.15 eV, which is within the method's error.", "In the screened hybrid the charge -2 is stable over less than 0.15 eV, which is within the method's error."], "host_values": {"lattice_constants_Å": {"HSE06": [3.543, 4.653], "r²SCAN+rVV10": [3.533, 4.606], "rev-vdW-DF2": [3.67, 4.376]}, "bonds_in_HSE06_Å": {"Ge–S": [2.4, 2.41]}, "band_gap_eV": {"HSE06": 2.46, "screened hybrid": 3.46, "r²SCAN+rVV10": 1.98, "rev-vdW-DF2": 1.65, "r²SCAN+rVV10 with spin–orbit coupling": 1.96, "G₀W₀ from r²SCAN, on HSE06's structure": 3.44}, "valence_band_from_the_vacuum_eV": {"HSE06": -5.59, "screened hybrid": -6.14, "r²SCAN+rVV10": -5.34, "rev-vdW-DF2": -5.16, "r²SCAN+rVV10 with spin–orbit coupling": -5.34}, "static_screening_length_in_r²SCAN+rVV10_Å": 34.8, "carriers_trapped_by_the_perfect_sheet": {"about": "In the same cells and methods, the sheet with no defect was searched for a pair of holes or of electrons that traps itself, from joined atoms and broken bonds, and in HSE06 for a single carrier, from a few distortions. A positive depth means that they are lower trapped than in the band, and a negative one that the state is metastable. No barrier to trapping was calculated, and none of this was checked against a measurement.", "states": [{"carriers": "an electron", "structure_in_HSE06": "No bond is made or broken. The sheet bends by 0.1 Å across the cell. The largest moment is 0.28 μB, on Ge.", "transition": "(0/-1)", "below_the_conduction_band_eV": {"HSE06": -0.33, "screened hybrid": 0.19}}, {"carriers": "two electrons", "structure_in_HSE06": "One S lies 0.87 Å outwards and 0.64 Å sideways from a site of S, with 2 Ge at 2.31 Å. From it, that site's other neighbours are 1 Ge at 3.06 Å. Of the host's atoms, these have drawn apart: Ge–S from 2.41 to 3.12 Å and Ge–S from 2.41 to 3.13 Å. The sheet bends by 0.4 Å across the cell.", "transition": "(0/-2)", "below_the_conduction_band_eV": {"HSE06": -0.29, "screened hybrid": 0.2, "r²SCAN+rVV10": -0.5}}, {"carriers": "a hole", "structure_in_HSE06": "No bond is made or broken. The sheet bends by 0.2 Å across the cell. The largest moment is 0.40 μB, on Ge.", "transition": "(+1/0)", "above_the_valence_band_eV": {"HSE06": -0.45, "screened hybrid": 0.01}}, {"carriers": "two holes", "structure_in_HSE06": "One S lies 0.40 Å outwards and 1.13 Å sideways from a site of S, with 3 Ge at 2.27, 2.50 and 2.58 Å. From it, that site's other neighbours are 1 Ge at 4.03 Å. The sheet bends by 0.5 Å across the cell.", "transition": "(+2/0)", "above_the_valence_band_eV": {"HSE06": -0.61, "screened hybrid": -0.24, "r²SCAN+rVV10": -0.97}}]}, "formation_energy_eV_per_formula_unit": {"HSE06": -0.44, "r²SCAN+rVV10": -0.32, "rev-vdW-DF2": -0.46}}, "formation_energy_when_neutral_eV": {"caution": "Some of these results are doubtful; see the notes after them.", "from α-S": {"HSE06": 0.07, "r²SCAN+rVV10": 0.07, "rev-vdW-DF2": 0.33}, "Ge-rich": {"HSE06": 0.52, "r²SCAN+rVV10": 0.39, "rev-vdW-DF2": 0.79}, "S-rich": {"HSE06": 0.07, "r²SCAN+rVV10": 0.07, "rev-vdW-DF2": 0.33}, "notes_on_the_results": {"caution": ["At the charge 0, r²SCAN+rVV10 has another shape or spin than HSE06, and rev-vdW-DF2 starts from that."]}}, "energy_released_as_the_free_neutral_atom_joins_the_sheet_eV": {"HSE06": 2.75, "r²SCAN+rVV10": 3.0, "rev-vdW-DF2": 2.82}, "charge_with_the_Fermi_level_at_mid_gap": {"HSE06": "0", "screened hybrid": "0", "r²SCAN+rVV10": "0", "rev-vdW-DF2": "0"}, "charges_stable_within_the_gap": {"HSE06": [1, 0, -1], "screened hybrid": [2, 1, 0, -1, -2]}, "charge_transition_levels": [{"transition": "(+2/+1)", "caution": "Some of these results are doubtful; see the notes after them.", "from_the_vacuum_eV": {"HSE06": -5.78, "screened hybrid": -6.03, "r²SCAN+rVV10": -6.02, "rev-vdW-DF2": -5.84, "r²SCAN+rVV10 with spin–orbit coupling": -6.02}, "above_the_valence_band_eV": {"HSE06": -0.19, "screened hybrid": 0.11, "r²SCAN+rVV10": -0.69, "rev-vdW-DF2": -0.69, "r²SCAN+rVV10 with spin–orbit coupling": -0.69}, "below_the_conduction_band_eV": {"HSE06": 2.65, "screened hybrid": 3.35, "r²SCAN+rVV10": 2.67, "rev-vdW-DF2": 2.34, "r²SCAN+rVV10 with spin–orbit coupling": 2.64}, "notes_on_the_results": {"caution": ["In the screened hybrid the perfect sheet's own level for trapped holes is deeper than this one or within 0.2 eV of it, so in this step the defect holds them little better, if at all."]}}, {"transition": "(+1/0)", "caution": "Some of these results are doubtful; see the notes after them.", "from_the_vacuum_eV": {"HSE06": -5.52, "screened hybrid": -5.58, "r²SCAN+rVV10": -5.57, "rev-vdW-DF2": -5.39, "r²SCAN+rVV10 with spin–orbit coupling": -5.57}, "above_the_valence_band_eV": {"HSE06": 0.07, "screened hybrid": 0.56, "r²SCAN+rVV10": -0.23, "rev-vdW-DF2": -0.23, "r²SCAN+rVV10 with spin–orbit coupling": -0.23}, "below_the_conduction_band_eV": {"HSE06": 2.38, "screened hybrid": 2.9, "r²SCAN+rVV10": 2.21, "rev-vdW-DF2": 1.89, "r²SCAN+rVV10 with spin–orbit coupling": 2.19}, "notes_on_the_results": {"caution": ["At the charge 0, r²SCAN+rVV10 has another shape or spin than HSE06, and rev-vdW-DF2 starts from that."]}}, {"transition": "(0/-1)", "caution": "Some of these results are doubtful; see the notes after them.", "from_the_vacuum_eV": {"HSE06": -3.35, "screened hybrid": -3.46, "r²SCAN+rVV10": -3.43, "rev-vdW-DF2": -3.6, "r²SCAN+rVV10 with spin–orbit coupling": -3.43}, "above_the_valence_band_eV": {"HSE06": 2.24, "screened hybrid": 2.68, "r²SCAN+rVV10": 1.91, "rev-vdW-DF2": 1.55, "r²SCAN+rVV10 with spin–orbit coupling": 1.91}, "below_the_conduction_band_eV": {"HSE06": 0.22, "screened hybrid": 0.78, "r²SCAN+rVV10": 0.07, "rev-vdW-DF2": 0.1, "r²SCAN+rVV10 with spin–orbit coupling": 0.05}, "notes_on_the_results": {"caution": ["At the charge 0, r²SCAN+rVV10 has another shape or spin than HSE06, and rev-vdW-DF2 starts from that."]}}, {"transition": "(-1/-2)", "caution": "Some of these results are doubtful; see the notes after them.", "from_the_vacuum_eV": {"HSE06": -2.96, "screened hybrid": -2.97, "r²SCAN+rVV10": -2.96, "rev-vdW-DF2": -3.35, "r²SCAN+rVV10 with spin–orbit coupling": -2.96}, "above_the_valence_band_eV": {"HSE06": 2.63, "screened hybrid": 3.17, "r²SCAN+rVV10": 2.38, "rev-vdW-DF2": 1.8, "r²SCAN+rVV10 with spin–orbit coupling": 2.38}, "below_the_conduction_band_eV": {"HSE06": -0.17, "screened hybrid": 0.29, "r²SCAN+rVV10": -0.4, "rev-vdW-DF2": -0.15, "r²SCAN+rVV10 with spin–orbit coupling": -0.42}, "notes_on_the_results": {"caution": ["In HSE06 and the screened hybrid the perfect sheet's own level for trapped electrons is deeper than this one or within 0.2 eV of it, so in this step the defect holds them little better, if at all. At the charge -2, r²SCAN+rVV10 has another shape or spin than HSE06, and rev-vdW-DF2 starts from that. At the charge -2 the same atoms were 0.5 eV lower as another defect, in HSE06, which isn't counted."]}}], "agreement_of_the_methods": "HSE06, r²SCAN+rVV10 and rev-vdW-DF2 agree on the sign of the formation energy from the elements, and span 0.26 eV, or 79% of the largest. HSE06, screened hybrid, r²SCAN+rVV10 and rev-vdW-DF2 agree on its charge at mid-gap. From the vacuum, the 4 functionals' (+2/+1) levels span 0.25 eV, or 10% of HSE06's gap. From the vacuum, the 4 functionals' (+1/0) levels span 0.19 eV, or 8% of HSE06's gap. From the vacuum, the 4 functionals' (0/-1) levels span 0.25 eV, or 10% of HSE06's gap. From the vacuum, the 4 functionals' (-1/-2) levels span 0.39 eV, or 16% of HSE06's gap.", "states": [{"charge": 2, "method": "HSE06", "net_spin_μB": 0, "structure": "One Ge lies 1.23 Å outwards and 1.29 Å sideways from a site of Ge, with 3 S at 2.34 (×2) and 2.54 Å. One S lies 0.92 Å outwards and 0.54 Å sideways from a site of S, with 2 Ge at 2.13 and 2.44 Å. One Ge lies 0.92 Å inwards and 1.08 Å sideways from a site of Ge, with 4 S at 2.13, 2.23, 2.26 and 2.38 Å. One S lies 1.49 Å beyond the sheet's outer plane of atoms, bridging two atoms, with 2 Ge at 2.18 and 2.34 Å.", "Bader_charges_e": ["Ge +0.97", "S -0.78", "Ge +1.43", "S -0.78"], "one_electron_levels_in_the_gap_eV": {"HSE06": ["2.13: empty, 56% on Ge, 44% on S", "2.29 (×2): empty, 55% on Ge, 44% on S"], "r²SCAN+rVV10 with spin–orbit coupling": ["1.57 (×2): empty", "1.68 (×2): empty", "1.81 (×2): empty"]}, "charge_correction_eV": 2.57, "nearest_atoms": ["Ge 0.76 -1.29 2.48", "S 0.52 1.25 -1.98", "Ge -0.91 1.26 -0.41", "S 0.15 -3.53 2.75", "S -0.97 -0.85 0.68", "Ge 0.54 -4.77 1.01", "S -1.05 2.84 1.16", "S -3.03 0.75 -1.02", "S 2.56 -1.64 1.02", "Ge 2.53 2.56 -1.54", "Ge -3.23 0.17 1.35", "S 2.39 2.98 0.81", "S -2.88 5.25 -1.04", "Ge 2.45 -2.17 -1.30", "S 0.63 5.29 -1.07", "Ge -1.21 -2.21 -1.47", "S -1.19 -6.22 1.00", "S 4.12 0.72 -1.10", "Ge -2.96 -4.57 1.39", "Ge 4.20 0.15 1.23", "Ge -4.76 2.56 -1.32"]}, {"charge": 1, "method": "HSE06", "net_spin_μB": 1, "structure": "One Ge lies 1.19 Å beyond the sheet's outer plane of atoms, in a hollow, with 3 S at 2.36, 2.39 and 2.41 Å. One S lies 1.67 Å beyond the sheet's outer plane of atoms, in line with a site of S on the sheet's far side along the normal, with 2 Ge at 2.16 and 2.36 Å. A site of Ge is empty, and around it S–S is 3.75, 3.88 and 3.90 Å, against 3.54 Å in the perfect sheet.", "largest_moments_μB": ["Ge 0.39", "S 0.22", "S 0.12", "S 0.09"], "Bader_charges_e": ["Ge +0.96", "S -0.79"], "one_electron_levels_in_the_gap_eV": {"HSE06": ["1.04: down, empty, 55% on S, 45% on Ge"], "r²SCAN+rVV10 with spin–orbit coupling": ["0.26: empty", "1.89 (×2): empty"]}, "charge_correction_eV": 0.63, "nearest_atoms": ["Ge 0.00 0.27 2.49", "S -0.01 -2.05 2.95", "Ge 0.00 -3.15 1.08", "S 1.87 0.13 1.00", "S -1.88 0.12 1.00", "S 0.01 2.74 -1.19", "Ge 3.50 1.88 1.29", "Ge -3.52 1.83 1.36", "S 1.79 4.87 1.02", "S -1.76 4.90 1.15", "S -1.80 -4.49 1.02", "S 1.81 -4.48 1.01", "Ge -1.73 4.07 -1.00"]}, {"charge": 0, "method": "HSE06", "net_spin_μB": 0, "structure": "One Ge lies 1.20 Å beyond the sheet's outer plane of atoms, in a hollow, with 3 S at 2.39 Å. One S lies 1.67 Å beyond the sheet's outer plane of atoms, in line with a site of S on the sheet's far side along the normal, with 2 Ge at 2.16 and 2.38 Å. A site of Ge is empty, and around it S–S is 3.76 (×2) and 3.82 Å, against 3.54 Å in the perfect sheet.", "Bader_charges_e": ["Ge +0.94", "S -0.80"], "one_electron_levels_in_the_gap_eV": {"HSE06": ["0.16: filled, 65% on S, 35% on Ge"], "r²SCAN+rVV10 with spin–orbit coupling": []}, "nearest_atoms": ["Ge 0.00 0.28 2.56", "S 0.00 -2.05 3.04", "Ge 0.00 -3.14 1.17", "S 1.91 0.06 1.13", "S -1.91 0.06 1.13", "S 0.00 2.50 -1.01", "Ge -3.51 1.86 1.34", "Ge 3.51 1.86 1.34", "S 1.77 4.80 0.93", "S -1.77 4.80 0.93", "S -1.80 -4.48 1.10", "S 1.81 -4.48 1.10"], "next_states_found": [{"higher_by_eV": {"HSE06": 0.0}, "net_spin_μB": 0, "structure": "One S lies 1.75 Å beyond the sheet's outer plane of atoms, in line with a site of S on the sheet's far side along the normal, with 1 Ge at 2.05 Å. The sheet bends by 0.2 Å across the cell."}]}, {"charge": -1, "method": "HSE06", "net_spin_μB": 1, "structure": "One Ge lies 1.26 Å beyond the sheet's outer plane of atoms, in a hollow, with 3 S at 2.32 and 2.43 (×2) Å. One S lies 1.99 Å beyond the sheet's outer plane of atoms, in line with a site of S on the sheet's far side along the normal, with 2 Ge at 2.28 and 2.32 Å. A site of Ge is empty, and around it S–S is 3.65 and 3.71 (×2) Å, against 3.54 Å in the perfect sheet. The sheet bends by 0.2 Å across the cell.", "largest_moments_μB": ["Ge 0.25", "S 0.23", "S 0.22", "S 0.07", "S 0.07"], "Bader_charges_e": ["Ge +0.90", "S -0.85"], "one_electron_levels_in_the_gap_eV": {"HSE06": ["0.20: up, filled, 64% on S, 36% on Ge", "0.89: up, filled, 64% on S, 36% on Ge", "0.20: down, filled, 64% on S, 36% on Ge", "1.97: down, empty, 61% on S, 39% on Ge"], "r²SCAN+rVV10 with spin–orbit coupling": ["0.21 (×2): filled", "0.77: filled", "1.44: empty"]}, "charge_correction_eV": 0.7, "nearest_atoms": ["Ge 0.00 0.22 2.42", "S 0.01 -1.99 3.15", "Ge 0.00 -2.91 1.06", "S 1.82 -0.11 0.85", "S -1.83 -0.12 0.85", "S 0.00 2.50 -1.04", "Ge -3.42 1.65 1.21", "Ge 3.41 1.65 1.21", "S -1.77 4.77 0.92", "S 1.77 4.77 0.92", "S 1.78 -4.46 1.03", "S -1.79 -4.45 1.03"], "next_states_found": [{"higher_by_eV": {"HSE06": 0.34}, "net_spin_μB": 1, "structure": "One S lies 2.48 Å beyond the sheet's outer plane of atoms, in line with a site of Ge along the normal, with 1 Ge at 2.10 Å. Of the host's atoms, these have drawn apart: Ge–S from 2.40 to 3.01 Å."}]}, {"charge": -2, "method": "HSE06", "net_spin_μB": 0, "structure": "One Ge lies 1.67 Å outwards and 0.79 Å sideways from a site of Ge, with 1 S at 2.08 Å. From it, that site's other neighbours are 3 S at 2.86 (×2) and 4.29 Å. One S lies 3.16 Å beyond the sheet's outer plane of atoms, leaning from its nearest atom, with 1 Ge at 2.08 Å.", "Bader_charges_e": ["Ge +0.82", "S -0.98"], "one_electron_levels_in_the_gap_eV": {"HSE06": ["0.02: filled, 59% on S, 41% on Ge", "0.19: filled, 69% on S, 31% on Ge", "0.29: filled, 66% on S, 34% on Ge"], "r²SCAN+rVV10 with spin–orbit coupling": ["0.12 (×2): filled", "0.25 (×2): filled", "0.36 (×2): filled"]}, "charge_correction_eV": 3.01, "nearest_atoms": ["Ge 0.00 0.22 3.02", "S 0.00 -1.22 4.52", "S 0.00 1.69 -1.01", "S -1.87 -0.89 1.15", "S 1.87 -0.89 1.15", "Ge -3.48 0.80 1.36", "Ge 3.48 0.80 1.36", "S -1.77 4.01 0.97", "S 1.77 4.01 0.97"]}], "lowest_neutral_shapes_of_the_search": [{"method": "r²SCAN+rVV10, roughly, in the small cell", "above_the_lowest_eV": 0.0, "net_spin_μB": 0, "structure": "One S lies 1.73 Å beyond the sheet's outer plane of atoms, in line with a site of S on the sheet's far side along the normal, with 1 Ge at 2.05 Å."}, {"method": "r²SCAN+rVV10, roughly, in the small cell", "above_the_lowest_eV": 0.03, "net_spin_μB": 0, "structure": "One Ge lies 1.15 Å beyond the sheet's outer plane of atoms, in a hollow, with 3 S at 2.38 Å. One S lies 1.67 Å beyond the sheet's outer plane of atoms, in line with a site of S on the sheet's far side along the normal, with 2 Ge at 2.16 and 2.38 Å. A site of Ge is empty, and around it S–S is 3.68 (×2) and 3.80 Å, against 3.53 Å in the perfect sheet."}, {"method": "r²SCAN+rVV10, roughly, in the small cell", "above_the_lowest_eV": 0.78, "net_spin_μB": 0, "structure": "One S lies 0.90 Å beyond the sheet's outer plane of atoms, leaning from its nearest atom, with 1 S at 2.03 Å. The sheet bends by 0.2 Å across the cell."}, {"method": "r²SCAN+rVV10, roughly, in the small cell", "above_the_lowest_eV": 0.94, "net_spin_μB": 0, "structure": "One S lies 1.30 Å beyond the sheet's outer plane of atoms, bridging two atoms, with 1 S at 2.06 Å and 1 Ge at 2.30 Å. Of the host's atoms, these have drawn apart: Ge–S from 2.41 to 3.61 Å. The sheet bends by 0.2 Å across the cell."}], "run_times": ["r²SCAN+rVV10 single point in our DFT code (48 atoms): 17 s on 4 vCPUs (AMD EPYC).", "r²SCAN+rVV10 rough relaxations of the search, up to eight in turn, in our DFT code, 17 runs (49 atoms): 52 to 1,396 s each on 4 vCPUs (AMD EPYC, Intel Xeon).", "relaxations with a learned potential, and not DFT (49 atoms): 9 s on one shared H100.", "relaxations with the learned potential PET-MAD, and not DFT (49 atoms): 91 s on 16 vCPUs (AMD EPYC).", "r²SCAN+rVV10 single point in our DFT code, 7 runs (100 to 101 atoms): 32 to 74 s each on 16 vCPUs (AMD EPYC, Intel Xeon).", "r²SCAN+rVV10 relaxation in our DFT code, 10 runs (101 atoms): 46 to 224 s each on 16 vCPUs (AMD EPYC, Intel Xeon).", "HSE06 single point in our DFT code (100 atoms): 12 s on one H200.", "HSE06 relaxation in our DFT code, 11 runs (101 atoms): 12 to 26 s each on one H200.", "HSE06 relaxation in our DFT code, 3 runs (101 atoms): 228 to 619 s each on 16 vCPUs (AMD EPYC, Intel Xeon).", "HSE06 search for a lower electronic state in our DFT code, 4 runs (101 atoms): 22 to 27 s each on one H200.", "r²SCAN+rVV10 search for a lower electronic state in our DFT code, 7 runs (101 atoms): 81 to 372 s each on 16 vCPUs (AMD EPYC, Intel Xeon).", "screened hybrid single point in our DFT code (100 atoms): 23 s on one H200.", "screened hybrid single point with a search for a lower electronic state in our DFT code, 5 runs (101 atoms): 28 to 67 s each on one H200.", "rev-vdW-DF2 single point in our DFT code (100 atoms): 49 s on 16 vCPUs (Intel Xeon).", "rev-vdW-DF2 relaxation with a search for a lower electronic state in our DFT code, 5 runs (101 atoms): 61 to 152 s each on 16 vCPUs (AMD EPYC, Intel Xeon).", "r²SCAN+rVV10 spin–orbit single point in our DFT code (100 atoms): 9 s on one H200.", "r²SCAN+rVV10 spin–orbit single point with a search for a lower electronic state in our DFT code, 5 runs (101 atoms): 9 to 22 s each on one H200.", "HSE06 search for a lower electronic state in our DFT code (101 atoms): 774 s on 16 vCPUs (AMD EPYC).", "HSE06 search for a lower electronic state in our DFT code (101 atoms): 30 s on one H100."]}